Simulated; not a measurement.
{"formula": "BaZn2GaAl", "space_group": "I-4m2", "property": "relaxed structure and formation energy", "method": {"name": "r²SCAN", "program": "dft", "known_error": "On alloys and other crystals with few anions or none in our tests, it missed measured formation enthalpies by 0.05 eV per atom and volumes by 1.5% on average. Its competing phases and elements may have used any of our builds. Put on one zero, their energies agreed within 0.13 meV per atom in nine of ten, but about one magnetic run in fifty ended in another state."}, "notes": ["A learned potential took the relaxation's first steps, and DFT finished it. No distortion of lower symmetry was looked for, except any that an order of spins or orbitals brings, so the crystal may be unstable against one.", "The hull is built from a list of measured and predicted phases of these elements, in the same method. Most of those were relaxed by a learned potential and then loosely by DFT, which in a few left the potential's cell as it was.", "The states at the Fermi level are averaged over about 0.1 eV.", "The formation energy is relative to bcc Ba, hcp Zn, α-Ga and fcc Al.", "Our list of phases has no other structure of this formula, so none was compared."], "structure": {"cell": {"a": 4.389, "c": 11.448}, "sites": [["Ba", "2a", 0, 0, 0], ["Zn", "4e", 0, 0, 0.3803], ["Ga", "2c", 0, 0.5, 0.25], ["Al", "2d", 0, 0.5, 0.75]], "relaxed_in": "r²SCAN", "before_relaxation": {"source": "a calculated one from the Alexandria database", "space_group": "I-4m2", "cell": {"a": 4.484, "c": 11.291}, "sites": [["Ba", "2a", 0, 0, 0], ["Zn", "4e", 0, 0, 0.3807], ["Ga", "2c", 0, 0.5, 0.25], ["Al", "2d", 0, 0.5, 0.75]]}}, "values": {"formation_energy_eV_per_atom": -0.313, "energy_above_hull_meV_per_atom": 51, "cohesive_energy_eV_per_atom": 2.6, "band_gap_eV": 0.0, "states_at_fermi_level_per_eV_per_atom": 0.4, "unenhanced_sommerfeld_coefficient_mJ_per_K2_per_mol_of_atoms": 0.95, "density_g_per_cm3": 5.49, "volume_Å3_per_atom": 22.05, "magnetic_order": "none", "dimensions_of_bonding": 3, "is_polar": false, "nearest_neighbours_Å": {"Zn–Al": 2.65, "Zn–Ga": 2.65, "Ba–Zn": 3.39}, "neighbours": {"Ba": "8 Zn at 3.39 Å, 4 Ga at 3.61 Å and 4 Al at 3.61 Å", "Zn": "2 Ga at 2.65 Å, 2 Al at 2.65 Å, 1 Zn at 2.74 Å and 4 Ba at 3.39 Å", "Ga": "4 Zn at 2.65 Å, 4 Al at 3.10 Å and 4 Ba at 3.61 Å [distorted cuboctahedron]", "Al": "4 Zn at 2.65 Å, 4 Ga at 3.10 Å and 4 Ba at 3.61 Å [distorted cuboctahedron]"}, "lowest_mixture_of_other_formulas": [{"formula": "BaZnGaAl2", "space_group": "I4mm", "share_of_atoms": 0.439, "formation_energy_eV_per_atom": -0.378, "structure_is_from": "OQMD"}, {"formula": "Ba2Zn9Al", "space_group": "C2", "share_of_atoms": 0.295, "formation_energy_eV_per_atom": -0.272, "structure_is_from": "our own calculations"}, {"formula": "BaGa2", "space_group": "P6/mmm", "share_of_atoms": 0.168, "formation_energy_eV_per_atom": -0.577, "structure_is_from": "the Materials Project"}, {"formula": "BaZn13", "space_group": "Fm-3c", "share_of_atoms": 0.098, "formation_energy_eV_per_atom": -0.216, "structure_is_from": "the Materials Project"}], "energy_above_that_mixture_meV_per_atom": 51}, "notes_on_the_results": {"notes": ["No lower state came from starting with parallel spins."]}, "run_times": {"relaxation_and_ground_state": ["The learned potential PET-MAD, first guess at the structure, which DFT may not use (5 atoms): 12 s on 4 vCPUs (AMD EPYC).", "r²SCAN single point, 5 runs (5 atoms): from 6 s (288 k-points, light settings) to 11 s (288 k-points, spin-polarised, light settings) on 4 vCPUs (AMD EPYC), summing to 46 s.", "r²SCAN relaxation (5 atoms, 400 k-points, 4 steps): 14 s on 4 vCPUs (AMD EPYC).", "r²SCAN relaxation (5 atoms, 864 k-points, 4 steps): 8 s on 16 vCPUs (AMD EPYC).", "r²SCAN single point with band energies (5 atoms, 400 k-points, bands at 184 k-points): 19 s on 4 vCPUs (AMD EPYC).", "Together these used 8.2 vCPU-minutes."]}}